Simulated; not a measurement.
{"formula": "Mn(NH3)2Br2", "space_group": "C2/m", "property": "orbital make-up of the electronic states", "method": {"name": "r²SCAN+U+rVV10 (U = 1.7 eV on Mn), with Löwdin's projections of the states", "program": "our DFT code", "known_error": "In our tests on eleven compounds of Cr to Ni, VASP's U, which acts on other orbitals than our DFT code's, gave the d states 1 to 9 points more of the valence edge, in one made the lowest empty state another band's, and moved the d states' centre up by up to 0.4 eV and the anion's p down by up to 0.6 in the five where those were compared, while another choice of orbitals often changes a share by 10 to 60% of itself."}, "notes": ["Our DFT code projects the states on free atoms' orbitals, made orthogonal by Löwdin's method, and our own script averages over energy, so counts and shares are approximate.", "A shell's centre is the mean energy of the middle 80% of its filled states, over all its element's atoms, and its marks are the means around their 10% and 90% points. Its count includes its share of the bonds, so a formally empty shell has one too.", "What a shell has below the lowest energy that is counted, as in the 2s bands of N, O and F, is left out, so its count can be short.", "Energies are from the valence-band top, and states are counted down to −12 eV. A shell may have gaps between its marks, so its centre is a mean and needn't be a level. Weight in a distant band can pull a mark far out, and the centre too.", "The U lowers the filled states of the shell that it acts on and raises the empty ones, so these figures depend on its size.", "The shares of the highest filled and the lowest empty state are means over any states that are degenerate with them. Those within 0.3 eV can differ, since a flatter band nearby can outweigh that state.", "These states are calculated without spin–orbit coupling, which would split Br 4p.", "The remaining notes are on the crystal's structure and ground state.", "In our tests on oxides of divalent Mn or Ni, the gap in r²SCAN with a U was mostly too narrow, by up to 1.8 eV.", "r²SCAN+U+rVV10 can choose the wrong magnetic order, or give one to a crystal that really has none."], "caution": "Some of these results are doubtful; see the notes after them.", "structure": {"cell": {"a": 8.384, "b": 8.329, "c": 3.996, "beta": 90.6}, "sites": [["Mn", "2a", 0, 0, 0], ["N", "4i", 0.2597, 0, 0.0053], ["H", "4i", 0.3084, 0, 0.7732], ["H", "8j", 0.1935, 0.4023, 0.8746], ["Br", "4h", 0, 0.2289, 0.5]], "relaxed_in": "r²SCAN+U+rVV10 (U = 1.7 eV on Mn)", "starting_structure": "a guess, made by putting other elements into another crystal's structure, and relaxing or resizing it with learned potentials"}, "values": {"filled_shells": {"Mn 3d": {"electrons_per_atom": 5.2, "centre_eV": -3.04, "lower_mark_eV": -4.3, "upper_mark_eV": -0.9}, "N 2p": {"electrons_per_atom": 4.4, "centre_eV": -6.04, "lower_mark_eV": -7.5, "upper_mark_eV": -2.8}, "H 1s": {"electrons_per_atom": 0.5, "centre_eV": -7.29, "lower_mark_eV": -7.5, "upper_mark_eV": -5.9}, "Br 4p": {"electrons_per_atom": 5.7, "centre_eV": -2.09, "lower_mark_eV": -3.6, "upper_mark_eV": -1.0}}, "shares_within_0.3_eV_of_the_valence_band_top_percent": {"Mn 3d": 39, "Br 4p": 30, "N 2p": 24, "H 1s": 1, "the rest": 6}, "shares_within_0.3_eV_of_the_conduction_band_bottom_percent": {"H 1s": 28, "Mn 3d": 11, "Br 4p": 2, "N 2p": 1, "the rest": 58}, "shares_of_the_highest_filled_state_percent": {"Mn 3d": 38, "Br 4p": 31, "N 2p": 25, "H 1s": 1, "the rest": 6}, "shares_of_the_lowest_empty_state_percent": {"H 1s": 31, "Mn 3d": 4, "Br 4p": 1, "N 2p": 1, "the rest": 63}}, "ground_state": {"method": "r²SCAN+U+rVV10", "program": "our DFT code", "energy_above_hull_meV_per_atom": 0, "magnetic_order": "antiferromagnetic"}, "notes_on_the_results": {"notes": ["The rest of the states lies in shells that aren't named, such as most elements' outer s, or in no orbital, as between the atoms. At the conduction-band bottom it is so large that the named shells are a poor description. Most metals' empty p shells aren't projected on, so their neighbours' counts and shares take in part of that weight."]}, "run_times": {"this_property": ["Our DFT code, r²SCAN+U+rVV10 single point with density of states (22 atoms, 100 k-points, 700-point k-mesh for the density of states, spin-polarised): 38 s on 16 vCPUs (Intel Xeon)."]}}